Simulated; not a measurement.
{"reaction": "TiF4(thf) → TiF4 + THF", "what": "Loss of thf from tetrafluoro(tetrahydrofuran)titanium as a neutral molecule, in the gas", "ligands": {"thf": "tetrahydrofuran"}, "about": "Each species is calculated as one uncharged molecule in vacuum, in its lowest form found, whatever its form in a real solid, liquid or vapour. Molecules are chosen to fill series, and some have never been made.", "series": ["Loss of thf from MF4(thf) as a neutral molecule, in the gas", "Loss of L from TiF4L as a neutral molecule, in the gas", "Loss of thf from Ti(thf)Z4 as a neutral molecule, in the gas"], "method": {"program": "The DFT code, in Gaussian basis sets, with all electrons and scalar relativity (X2C).", "structures": "Shapes, conformers and spins were searched with the learned potential OrbMol-v2. The lowest few of each spin were then relaxed in PBE0-D3(BJ), which also gave the harmonic vibrations. That used x2c-TZVPPall on C and H, and the energies' basis on other atoms.", "energies": "Single points on those structures, each with a search for lower electronic states, in x2c-TZVPPall (quadruple zeta from K on) with added diffuse functions, and with no counterpoise correction. Open shells are unrestricted, and so is a singlet where that lowers it. Each species has the spin that is lowest in ωB97M-V, which is the main method. ωB97M(2) is a double hybrid.", "CCSD(T)": "On restricted Hartree–Fock orbitals, in x2c-TZVPPall, plus MP2's change on going to x2c-QZVPPall with added diffuse functions. Hf to Hg instead have cc-pwCVTZ-PP and cc-pwCVQZ-PP, with core potentials. The valence is correlated, with any shells just under it, and the rest is frozen. It isn't extrapolated to a complete basis.", "thermal_terms": "An ideal gas at 1 bar, of rigid rotors with PBE0-D3(BJ)'s unscaled harmonic vibrations. The entropy of modes under about 100 cm⁻¹ is damped by Grimme's formula. Only one conformer counts, so entropies and free energies of floppy molecules are rough. All the methods share these terms, and the spin–orbit shift.", "charges_and_bond_orders": "Intrinsic charges and spin populations come from the DFT code's own form of intrinsic atomic orbitals, and bond orders are Wiberg–Mayer indices in similar orbitals.", "spin_orbit_coupling": "Only degenerate radicals' first-order lowering is counted, from their PBE0 orbitals, or for a free atom from the DFT code's built-in PBE atom."}, "check_against_measurements": "This reaction counts as unchecked, as the check had too few cases like it. On 25 measured binding enthalpies of neutral ligands (mostly CO on transition metals, and amines and ethers on group 13), ωB97M-V is off by a mean of 13 kJ/mol (12%), and misses the marks that were set beforehand.", "check_of_the_search": "Of 139 random reactions that were searched again, with 2.5 times the effort and other random starts, 0 of 263 species and 2 of 32 saddles came out over 4 kJ/mol lower. The largest fall in a barrier was 41 kJ/mol (13%). The reaction enthalpies moved by a mean of 0.1 kJ/mol (0.04%). That leaves out 1 whose repeat hadn't ended.", "products_less_reactants": {"enthalpy_at_298_K_kJ_per_mol": {"ωB97M-V": 68.9, "PBE0-D3(BJ)": 62.0, "r²SCAN-D4": 68.4, "ωB97M(2)": 71.1, "CCSD(T)": 78.9}, "agreement": "The 5 values agree on its sign. They span 17 kJ/mol, or 25% of ωB97M-V's.", "its_parts_kJ_per_mol": {"ωB97M-V electronic energy": 76.5, "spin–orbit shift": 0.0, "PBE0-D3(BJ) zero-point energy": -6.8, "heating to 298 K": -0.8}, "PBE0-D3(BJ)_entropy_at_298_K_J_per_mol_K": 153, "ωB97M-V_Gibbs_energy_at_1_bar_kJ_per_mol": {"298 K": 23, "500 K": -10, "700 K": -42}, "D3(BJ)_dispersion's_part_of_PBE0's_value_kJ_per_mol": 13.1}, "the_broken_bond_in_PBE0-D3(BJ)": {"ligand": "thf", "distances_Å": {"Ti–O": 2.222}, "bond_order": 0.24, "relaxed_force_constant_N_per_m": 69, "ligand's_intrinsic_charge_e": 0.14, "ligand's_Bader_charge_e": 0.08, "electronic_energy_to_part_the_unrelaxed_fragments_kJ_per_mol": 106, "their_relaxation_afterwards_kJ_per_mol": {"the rest": -33, "the ligand": -3}}, "ceilings_on_the_rate": {"method": "A rough ceiling, as no path was searched: the equilibrium constant, times the rate at which the two products would rejoin if every collision of hard spheres 5 Å across did so, and at most kT/h. A barrier to rejoining, a change of spin or the need to line up makes the real rate lower, perhaps by powers of ten. It's the forward rate alone, in the high-pressure limit, so a small molecule at a reactor's pressure can be far slower, and a surface far faster. The rates aren't checked against measurements, and an error of 10 kJ/mol changes one 8-fold at 300 °C. The methods share their entropies, whose error can be tenfold too, and isn't in the spread.", "200 °C": {"log10_of_the_rate_per_s": {"ωB97M-V": 10.3, "PBE0-D3(BJ)": 11.1, "r²SCAN-D4": 10.4, "ωB97M(2)": 10.1, "CCSD(T)": 9.2}, "spread_across_methods_in_powers_of_ten": 1.9, "in_ωB97M-V": {"set_by": "the products' parting", "ΔH_kJ_per_mol": 66, "log10_of_the_prefactor_of_exp(−ΔH/RT)_per_s": 17.6}}, "300 °C": {"log10_of_the_rate_per_s": {"ωB97M-V": 11.7, "PBE0-D3(BJ)": 12.3, "r²SCAN-D4": 11.7, "ωB97M(2)": 11.5, "CCSD(T)": 10.8}, "spread_across_methods_in_powers_of_ten": 1.5, "in_ωB97M-V": {"set_by": "the products' parting", "ΔH_kJ_per_mol": 65, "log10_of_the_prefactor_of_exp(−ΔH/RT)_per_s": 17.6}}, "400 °C": {"log10_of_the_rate_per_s": {"ωB97M-V": 12.6, "PBE0-D3(BJ)": 13.1, "r²SCAN-D4": 12.6, "ωB97M(2)": 12.4, "CCSD(T)": 11.8}, "spread_across_methods_in_powers_of_ten": 1.3, "in_ωB97M-V": {"set_by": "the products' parting", "ΔH_kJ_per_mol": 63, "log10_of_the_prefactor_of_exp(−ΔH/RT)_per_s": 17.5}}}, "species": [{"species": "TiF4(thf)", "name": "tetrafluoro(tetrahydrofuran)titanium", "formula": "C4H8F4OTi", "spin": "singlet", "starts_relaxed": {"by the learned potential": 40, "by DFT, until clearly higher": 2}, "in_PBE0-D3(BJ)": {"bonds_to_the_centre": [{"ligand": "F", "count": 3, "distances_Å": {"Ti–F": 1.755}, "bond_order": 0.88, "relaxed_force_constant_N_per_m": 431, "ligand's_intrinsic_charge_e": -0.45}, {"ligand": "F", "count": 1, "distances_Å": {"Ti–F": 1.766}, "bond_order": 0.83, "relaxed_force_constant_N_per_m": 397, "ligand's_intrinsic_charge_e": -0.49}, {"ligand": "thf", "count": 1, "distances_Å": {"Ti–O": 2.222}, "bond_order": 0.24, "relaxed_force_constant_N_per_m": 69, "ligand's_intrinsic_charge_e": 0.14}], "angles_degrees": {"F–Ti–F": [98, 99, 117, 120], "F–Ti–O": [81, 82, 179]}, "centre's_charge_e": {"intrinsic": 1.77, "Bader": 2.5}, "dipole_moment_D": 5.8, "highest_filled_level_eV": -8.95, "orbital_gap_eV": 6.72, "zero_point_energy_kJ_per_mol": 339.1, "entropy_at_298_K_J_per_mol_K": 451, "strongest_harmonic_infrared_bands_[cm⁻¹,km/mol]": [[263, 78], [738, 370], [760, 230], [768, 238], [946, 72]], "atoms_Å": "Ti 0.000 0.000 0.000; F 1.490 0.557 -0.741; F 0.504 0.081 1.689; F -1.092 1.215 -0.665; F -0.073 -1.608 -0.727; C -4.126 -1.328 1.155; C -3.322 -1.895 2.342; C -1.870 -1.733 1.919; O -1.890 -0.668 0.959; C -3.062 -0.883 0.162; H -4.792 -2.067 0.710; H -4.735 -0.482 1.471; H -3.557 -2.938 2.546; H -3.523 -1.326 3.248; H -1.192 -1.438 2.716; H -1.485 -2.634 1.430; H -2.842 -1.663 -0.575; H -3.279 0.049 -0.353"}}, {"species": "TiF4", "name": "titanium tetrafluoride", "formula": "F4Ti", "spin": "singlet", "starts_relaxed": {"by the learned potential": 16, "by DFT, until clearly higher": 3}, "in_PBE0-D3(BJ)": {"bonds_to_the_centre": [{"ligand": "F", "count": 4, "distances_Å": {"Ti–F": 1.741}, "bond_order": 0.9, "relaxed_force_constant_N_per_m": 475, "ligand's_intrinsic_charge_e": -0.45}], "angles_degrees": {"F–Ti–F": [109]}, "centre's_charge_e": {"intrinsic": 1.79, "Bader": 2.48}, "dipole_moment_D": 0.0, "highest_filled_level_eV": -12.5, "orbital_gap_eV": 9.49, "zero_point_energy_kJ_per_mol": 25.0, "entropy_at_298_K_J_per_mol_K": 307, "strongest_harmonic_infrared_bands_[cm⁻¹,km/mol]": [[219, 54], [805, 778]], "atoms_Å": "Ti 0.000 0.000 0.000; F 1.258 -0.965 -0.717; F 0.548 1.645 0.156; F -0.392 -0.633 1.573; F -1.415 -0.046 -1.013"}}, {"species": "THF", "name": "tetrahydrofuran", "formula": "C4H8O", "smiles": "C1CCOC1", "spin": "singlet"}], "run_times": ["search over shapes, conformers and spins, with the learned potential OrbMol-v2, 3 runs (5 to 18 atoms): 14 to 128 s each on 4 vCPUs (AMD EPYC).", "PBE0-D3(BJ) relaxations and vibrations, in the DFT code (18 atoms): 262 s on 8 vCPUs (AMD EPYC).", "single points in four functionals, with PBE0's charges and bond orders, in the DFT code (18 atoms): 170 s on 8 vCPUs (AMD EPYC).", "PBE0-D3(BJ) relaxations and vibrations, in the DFT code, 2 runs (5 to 13 atoms): 22 to 115 s each on 4 vCPUs (AMD EPYC).", "single points in four functionals, with PBE0's charges and bond orders, in the DFT code, 2 runs (5 to 13 atoms): 32 to 46 s each on 4 vCPUs (AMD EPYC).", "CCSD(T) in a triple-zeta basis, and MP2 in a quadruple-zeta one, in the DFT code (18 atoms): 557 s on 32 vCPUs (AMD EPYC).", "CCSD(T) in a triple-zeta basis, and MP2 in a quadruple-zeta one, in the DFT code (5 atoms): 19 s on 8 vCPUs (AMD EPYC).", "CCSD(T) in a triple-zeta basis, and MP2 in a quadruple-zeta one, in the DFT code (13 atoms): 18 s on 16 vCPUs (AMD EPYC).", "PBE0-D3(BJ) single points of the two unrelaxed fragments, in the DFT code (5 atoms): 14 s on 4 vCPUs (AMD EPYC)."]}